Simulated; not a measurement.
{"material": "amorphous Ta₆₂Si₃₈ oxide", "nominal_atomic_percent": {"O": 69.79, "Si": 11.48, "Ta": 18.73}, "how_its_cells_were_made": "The learned potential PET-MAD-S 1.6 cooled 6 melts of about 96 atoms (starting temperature 4200 to 4500 K) at 93 to 99 K/ps, with its pressure corrected to DFT's, to 45% of their starting temperature, and then to 300 K in a few ps. VASP, in r²SCAN+rVV10 without spin, then relaxed each glass's atoms and volume at 0 K. Springs kept the hot anions from pairing. So fast a quench leaves more disorder than a real glass has, and the composition may really crystallise or unmix.", "cell": "Number 6 of 6. One cell's values scatter about the glass's.", "atoms_in_the_cell": {"O": 67, "Si": 11, "Ta": 18}, "structure": {"method": "A learned potential's quench, last relaxed in r²SCAN+rVV10 by our DFT code.", "cubic_cell_side_angstrom": 11.104, "positions_angstrom": {"O": [[9.86, 6.66, 6.98], [9.59, 8.24, 4.77], [5.13, 4.4, 8.27], [6.42, 4.25, 1.92], [3.46, 10.81, 9.44], [5.12, 8.57, 5.15], [10.26, 1.57, 4.55], [7.63, 4.87, 7.96], [9.09, 10.41, 6.19], [0.04, 4.24, 2.92], [6.17, 10.97, 8.03], [0.75, 6.46, 4.96], [0.42, 7.18, 9.23], [5.88, 9.66, 2.83], [8.66, 0.79, 8.64], [6.7, 7.23, 3.32], [6.85, 4.44, 10.44], [9.03, 2.88, 7.16], [6.71, 2.45, 8.78], [4.78, 2.2, 1.53], [2.68, 5.22, 3.86], [2.05, 2.4, 1.93], [5.5, 4.98, 4.76], [3.47, 4.45, 1.11], [8.81, 5.06, 1.12], [0.61, 2.38, 9.73], [2.92, 4.2, 6.28], [0.91, 10.29, 9.02], [5.51, 0.12, 5.0], [10.55, 4.24, 5.66], [10.24, 4.34, 8.59], [4.92, 6.49, 6.52], [0.01, 8.82, 7.11], [9.04, 8.88, 8.56], [1.1, 5.46, 7.22], [10.23, 9.0, 11.07], [2.62, 7.43, 7.79], [10.04, 7.06, 2.49], [1.45, 2.83, 4.57], [4.25, 7.3, 2.09], [0.14, 5.06, 10.99], [10.88, 1.23, 7.52], [7.98, 5.51, 5.3], [6.45, 0.3, 10.37], [6.59, 6.56, 0.73], [7.73, 8.91, 0.95], [1.44, 10.98, 6.04], [1.34, 6.42, 1.64], [3.15, 2.29, 10.66], [9.06, 0.09, 0.47], [0.74, 8.76, 3.56], [9.67, 9.66, 2.51], [10.18, 2.0, 1.83], [1.1, 0.29, 3.3], [9.14, 2.49, 10.57], [2.58, 1.85, 8.1], [6.15, 2.32, 3.69], [3.58, 10.14, 7.03], [2.36, 8.39, 5.58], [5.16, 9.07, 0.07], [7.63, 1.47, 5.63], [3.53, 10.15, 3.77], [7.35, 7.86, 6.33], [7.5, 1.93, 1.49], [5.27, 2.59, 6.1], [2.27, 4.3, 9.27], [5.14, 8.55, 8.44]], "Si": [[2.18, 2.68, 9.45], [6.59, 4.05, 8.91], [9.12, 9.69, 0.99], [8.95, 1.65, 0.85], [3.36, 2.81, 1.08], [6.12, 1.6, 5.12], [6.22, 2.66, 2.14], [10.28, 8.41, 3.34], [5.09, 9.91, 4.19], [7.05, 0.88, 8.95], [7.2, 5.09, 0.77]], "Ta": [[6.42, 6.67, 5.01], [1.04, 7.31, 6.6], [10.74, 8.9, 9.26], [9.43, 1.18, 6.11], [10.61, 5.47, 1.67], [2.19, 0.01, 7.85], [9.04, 8.56, 6.57], [9.09, 4.93, 6.68], [9.96, 2.31, 8.84], [6.04, 8.2, 1.53], [1.3, 4.58, 5.24], [0.53, 2.07, 3.08], [3.01, 5.92, 2.2], [0.64, 5.26, 9.2], [5.16, 10.13, 9.58], [4.09, 8.23, 6.93], [4.71, 4.38, 6.41], [1.81, 10.04, 4.44]]}}, "density": {"method": "The volume that VASP's r²SCAN+rVV10 gave after the learned potential's quench.", "known_error": "It was 4% from the measured density (root mean square) in 45 oxide glasses and dense films.", "g_per_cm3": 5.62}, "thermal_conductivity": {"method": "Calculated by the harmonic theory of Allen and Feldman, in r²SCAN+rVV10 without spin, by our plane-wave PAW DFT code. That relaxed the cell's atoms again at its volume, to 0.003 eV/Å, and found its force constants by perturbation theory, at 500 eV and Γ. They were interpolated to 4×4×4 wavevectors, with the long-ranged forces of the Born charges. A mode's diffusivity sums its couplings to the others by the heat flux, and we gave that sum's delta function a Gaussian's standard deviation of 1.3 meV, which is four spacings of the lower half of the modes. The modes have Bose–Einstein statistics, and the structure is frozen at every temperature. Anharmonicity, the long free paths of sound waves, any electrons' heat and a film's interfaces are left out.", "known_error": "It usually reads low, and it failed its check on films. For about 55 bulk oxide glasses at room temperature, it gave a median 0.8 of the measured value, and 0.65 to 1.1 for eight in ten. About a quarter of those were measured as diffusivities, which we multiplied by our own heat capacities. For 19 oxide and nitride films the median was 0.8 too, but that range was 0.5 to 1.6, and it predicted the changes between one laboratory's films no better than assuming none. In–Zn and In–Ga–Zn oxides read 0.45 to 0.75, and no oxide of Hf or Zr could be checked. Other temperatures are nearly unchecked, and the cold values can be much lower still, as Si₃N₄'s was at 100 K.", "cautions": ["Some of these results are doubtful; see the notes after them."], "at_300_k_w_per_m_k": 0.682, "along_x_y_and_z_at_300_k_w_per_m_k": [0.745, 0.667, 0.635], "by_temperature_w_per_m_k": {"100 K": 0.376, "150 K": 0.494, "200 K": 0.576, "250 K": 0.637, "300 K": 0.682, "400 K": 0.746, "500 K": 0.785, "600 K": 0.81}, "notes_on_the_results": {"cautions": ["In this cell, some interpolated modes away from Γ are imaginary, and are left out."]}}, "dielectric_response": {"method": "Perturbation theory in r²SCAN+rVV10 by our DFT code, on a shifted 2×2×2 mesh, with the ions' part from the harmonic modes at Γ. One soft mode can dominate that part in a cell.", "known_error": "These weren't themselves checked against measurements. In 356 oxide cells both constants were a median 2% above those of a method in VASP, whose static constant erred by about 25% against measured oxides. That one was 1.6 to 1.8 times too high for five of nine films with much La or Zr, and only 0.4 to 0.6 of the four highest measured constants, those of Nb₂O₅, SrTa₂O₆, LaLuO₃ and a bismuth borate.", "electronic_dielectric_constant": 3.41, "static_dielectric_constant": 11.7, "mean_born_charges_e": {"O": -2.17, "Si": 3.92, "Ta": 5.68}}, "run_times": ["r²SCAN+rVV10 relaxation, perturbation theory with a field and Allen–Feldman sums in our DFT code (96 atoms): 476 s on 16 vCPUs (AMD EPYC)."]}